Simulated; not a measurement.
{"film": "amorphous In–Ga–Zn oxide (In:Ga:Zn = 1:1:4)", "defect": "an oxygen vacancy", "method": "Plane-wave PAW DFT in VASP 6.6.1, with the potentials In_d, Ga_d_GW, Zn, O and H, at 450 eV, in a periodic amorphous cell of about 72 metal atoms, made self-consistent at the one k-point (¼, ¼, ¼). Each run begins with a rough one in PBEsol, which in a charged cell gives a BRMIX warning, as it starts from neutral atoms. Every run is a single point at a structure that r²SCAN relaxed in our DFT code, in a cell that a learned potential had quenched. A defect's structure is a minimum from a search about one site. It needn't be the lowest there, nor its charge the stable one. The cell has one defect for about 100 O, and a uniform background cancels any charge. Its O are matched to the perfect film's by the least movement, which also names any vacant site, and a distance from the defect is from the nearest of that site and its H. The O K edge is the absorption of X-rays by one O's 1s electron, in the dipole approximation, as the mean of three polarisations. The cell is made self-consistent, without spin, with a whole 1s electron or half of one taken from that O and from the cell, in the meta-GGA r²SCAN or LAK. With that density held, the empty levels are found at four special k-points. A line's energy is its level, plus the cost in total energy of the whole hole in the same functional, plus one constant for each method, which puts crystalline ZnO's highest peak at 537.6 eV, the median of seven published spectra, which span 1.1 eV. Lines are Gaussians, 1 eV wide at half height, and there are no vibrations or excitations of a second electron. Everything is for 528 to 548 eV. The edge is where the cross-section first reaches 0.25 Mb, the mean energy is weighted by it, and a peak is a maximum that stands out by 3% of the highest. An initial-state shift is the depth of r²SCAN's 1s level with no hole, less the mean in the perfect cell. For that, the levels of the half of the atoms that lie furthest from the defect are aligned with the perfect cell's. The O is the hydroxyl's, or at a vacancy the one within 4 Å whose level the vacancy changes most, up or down. It's compared with the O at the same site of the perfect film. A film's spectrum would be the mean over all its O. The initial-state shifts aren't corrected for the charged defect's periodic images or background. In, Ga and Zn count as bonded to O within 2.65, 2.35 and 2.5 Å, and to H within 2.45, 2.2 and 2.25, and H to O within 1.3.", "film's_making": "The film is modelled by 6 cubic, periodic and stoichiometric cells of 156 atoms, with no surface and no hydrogen of their own. A learned potential cooled each from a melt, at 10 K/ps from 1,900 to 700 K, at no pressure. 2 more of this film's cells were dropped for beginning to crystallise. r²SCAN relaxed the cells to zero pressure, though a cube keeps a shear stress of about 1 GPa, and aged them: it put a vacancy (neutral, and +2) or a proton at each O, or a hydride beside each metal atom, relaxed, undid that and relaxed again, and kept any form that was over 0.04 eV lower with no O–O or metal–metal bond. A wider search can still find lower ones. A sputtered or ALD film isn't made so, and its structure may differ.", "known_errors": "At three sites in r²SCAN with a whole hole, a 3×3×3 mesh in place of the four k-points changed the cross-section by 1% on average, and moved the edge and peaks by at most 0.1 eV, though a faint peak can come or go. No larger cell was tried, and no second code has repeated a spectrum.", "lab_check": "Six measured peaks of crystalline β-Ga₂O₃, In₂O₃ and Mg(OH)₂ were compared with our nearest ones. On the scale that we had fixed beforehand, from the highest peaks of ZnO and MgO, r²SCAN's with a whole hole were 1.0 eV off on average, or 30% of the peaks' spacing, which misses our bar of 15%. That matched different peaks of MgO, so after seeing the spectra we set the scale here on ZnO alone. On it the miss is 0.5 eV (15%) with a whole hole in either functional, which is no fresh test. Half a hole does as well on the oxides, but gives no separate first peak in the hydroxide. The heights weren't checked, and we found no measured spectrum of a film like these or of a defect.", "series": "O K edges: oxygen vacancies in amorphous In–Ga–Zn oxide (In:Ga:Zn = 1:1:4)", "cell": {"name": "cell 2, site 98", "atoms_with_no_defect": "In12 Ga12 Zn48 O84", "side_Å": 12.43, "film's_density_g/cm³": 5.7}, "charge": "+2", "metals_about_the_vacant_site_in_the_perfect_film": "InGaZn2", "atoms_within_4_Å_of_the_defect_or_described_below,_by_their_numbers_in_this_cell,_xyz_in_Å": "the vacant site: 0.00 0.00 0.00; O 130: 0.63 0.09 1.84; Ga 23: 1.81 -0.55 0.57; Zn 53: -1.07 1.03 1.54; Zn 52: -1.65 -1.21 -1.67; In 1: 0.77 0.59 -2.48; O 107: 0.46 2.25 -1.40; O 80: 2.46 -0.03 -1.13; O 91: -1.85 0.67 -1.92; O 74: 1.61 -2.33 0.21; O 97: 0.02 -1.34 -2.68; O 140: -2.00 -2.35 -0.15; O 105: -2.35 2.01 0.46; Zn 24: -0.22 -3.18 0.49; O 89: -2.46 -0.51 2.05; Zn 31: -1.26 2.91 -0.93; O 104: -0.25 -2.69 2.37; O 131: -0.33 2.61 2.53; O 81: 3.28 -0.24 1.66; Ga 16: -3.38 -1.41 0.69; Ga 19: 1.09 -0.53 3.59; Zn 32: -3.50 1.29 -1.01; Ga 22: -1.54 -1.72 3.16; O 83: 2.55 2.99 0.68", "about_this_form": ["The film doesn't go back once this defect is undone, so its changes include a lasting rearrangement."], "O": "atom 104", "is": "the most changed O within 4 Å", "neighbours_(and_how_many_O_each_metal_has)": "Ga at 1.79 Å (4 O), Zn at 1.93 Å (4 O), Zn at 1.94 Å (4 O)", "from_the_defect_Å": 3.59, "in_the_perfect_film": "Ga at 1.87 Å (4 O), Ga at 2.01 Å (5 O), Zn at 2.06 Å (4 O), Zn at 2.08 Å (4 O)", "moved_from_there_Å": 0.45, "initial-state_shift_in_r²SCAN_eV": -0.19, "of_which_the_change_from_the_perfect_film_eV": -1.16, "absorption_in_the_perfect_film": {"cross-section_in_Mb_at_every_0.5_eV_from_528_eV": {"r²SCAN, whole hole": "0.00 0.00 0.00 0.00 0.00 0.00 0.00 0.00 0.02 0.08 0.22 0.51 0.82 1.05 1.21 1.26 1.19 1.16 1.23 1.18 1.00 0.90 0.80 0.63 0.49 0.40 0.37 0.37 0.35 0.33 0.31 0.30 0.31 0.30 0.28 0.25 0.26 0.29 0.32 0.34 0.35", "r²SCAN, half a hole": "0.00 0.00 0.00 0.00 0.00 0.00 0.00 0.02 0.05 0.12 0.26 0.45 0.63 0.80 0.97 1.12 1.16 1.28 1.46 1.45 1.39 1.34 1.19 0.92 0.71 0.59 0.55 0.51 0.45 0.41 0.40 0.41 0.39 0.35 0.31 0.30 0.32 0.34 0.37 0.39 0.37", "LAK, whole hole": "0.00 0.00 0.00 0.00 0.00 0.00 0.00 0.00 0.02 0.08 0.23 0.52 0.81 1.02 1.17 1.22 1.15 1.13 1.18 1.11 0.95 0.87 0.78 0.62 0.49 0.40 0.37 0.37 0.34 0.32 0.30 0.28 0.29 0.29 0.27 0.24 0.25 0.28 0.30 0.33 0.35"}, "peaks_in_eV_(and_Mb)": {"r²SCAN, whole hole": "535.4 (1.26), 537.1 (1.24)", "r²SCAN, half a hole": "537.2 (1.48)", "LAK, whole hole": "535.4 (1.22), 537.0 (1.19)"}, "edge_eV": {"r²SCAN, whole hole": 533.06, "r²SCAN, half a hole": 532.98, "LAK, whole hole": 533.05}, "mean_energy_eV": {"r²SCAN, whole hole": 538.49, "r²SCAN, half a hole": 538.89, "LAK, whole hole": 538.47}}, "absorption_with_the_defect": {"cross-section_in_Mb_at_every_0.5_eV_from_528_eV": {"r²SCAN, whole hole": "0.00 0.00 0.00 0.00 0.00 0.01 0.03 0.09 0.22 0.42 0.59 0.67 0.65 0.59 0.60 0.75 0.95 1.06 1.10 1.13 1.11 0.95 0.73 0.59 0.53 0.49 0.46 0.42 0.40 0.42 0.43 0.38 0.33 0.30 0.29 0.31 0.34 0.33 0.33 0.33 0.33", "r²SCAN, half a hole": "0.00 0.00 0.00 0.00 0.01 0.02 0.06 0.13 0.25 0.40 0.53 0.59 0.55 0.49 0.55 0.71 0.85 0.96 1.12 1.34 1.39 1.23 1.04 0.87 0.74 0.70 0.64 0.57 0.56 0.58 0.53 0.45 0.39 0.36 0.37 0.39 0.40 0.40 0.39 0.38 0.37", "LAK, whole hole": "0.00 0.00 0.00 0.00 0.00 0.01 0.04 0.10 0.25 0.45 0.58 0.63 0.62 0.57 0.61 0.76 0.94 1.03 1.06 1.07 1.05 0.92 0.72 0.57 0.52 0.49 0.45 0.41 0.39 0.40 0.42 0.37 0.31 0.29 0.28 0.31 0.33 0.32 0.32 0.32 0.31"}, "peaks_in_eV_(and_Mb)": {"r²SCAN, whole hole": "533.6 (0.67), 537.6 (1.13), 542.9 (0.43)", "r²SCAN, half a hole": "533.5 (0.59), 537.8 (1.41)", "LAK, whole hole": "533.6 (0.63), 537.5 (1.07)"}, "edge_eV": {"r²SCAN, whole hole": 532.08, "r²SCAN, half a hole": 531.99, "LAK, whole hole": 532.01}, "mean_energy_eV": {"r²SCAN, whole hole": 538.69, "r²SCAN, half a hole": 539.09, "LAK, whole hole": 538.65}}, "change_from_the_perfect_film_eV": {"edge": {"r²SCAN, whole hole": -0.98, "r²SCAN, half a hole": -0.99, "LAK, whole hole": -1.04}, "mean energy": {"r²SCAN, whole hole": 0.2, "r²SCAN, half a hole": 0.21, "LAK, whole hole": 0.18}}, "run_times": ["r²SCAN ground state, with core levels and field gradients, in VASP, 2 runs (155 to 156 atoms): 548 to 633 s each on 16 vCPUs (AMD EPYC).", "r²SCAN single point with a core hole, and its absorption at that density, in VASP, 2 runs (155 to 156 atoms): 1,743 to 2,017 s each on 16 vCPUs (AMD EPYC, Intel Xeon).", "r²SCAN single point with half a core hole, and its absorption at that density, in VASP, 2 runs (155 to 156 atoms): 1,941 to 2,038 s each on 16 vCPUs (AMD EPYC).", "LAK single point with a core hole, and its absorption at that density, in VASP, 2 runs (155 to 156 atoms): 1,413 to 3,015 s each on 16 vCPUs (AMD EPYC, Intel Xeon).", "LAK ground state, with core levels and field gradients, in VASP, 2 runs (155 to 156 atoms): 452 to 588 s each on 16 vCPUs (AMD EPYC, Intel Xeon)."]}